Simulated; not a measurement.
{"formula": "RbHoO2", "space_group": "R-3m", "property": "electric field gradients and quadrupole couplings", "method": {"name": "r²SCAN", "program": "our DFT code", "known_error": "In our tests on 74 crystals, 83 quadrupole couplings of various elements lay typically 10% from the measured ones, and within 25% four times in five, though small ones can be far off."}, "notes": ["The gradients are for atoms at rest. Vzz is the tensor's principal value of largest size. A coupling is the size of eQVzz/h, for the isotope's tabulated quadrupole moment Q (Stone, IAEA, INDC(NDS)-0833, 2021).", "Any hyperfine field from the 4f moments of Ho is left out.", "The remaining notes are on the crystal's structure and ground state.", "Ho is calculated as trivalent, with its 4f electrons held in the core, so their moment and levels are left out. Its PAW file is pslibrary's, regenerated with an added f projector that was set by agreement with VASP.", "The gap in r²SCAN is usually too narrow, but the 4f levels that are left out, above all Pr's and Tb's, can really lie inside a wide gap, and make the real one narrower still."], "values": {"sites": {"Rb": {"Vzz_1e21_V_per_m2": -13.2, "asymmetry": 0.0, "Vzz_axis": "along c", "isotope": "87Rb", "quadrupole_coupling_size_MHz": 42.7, "highest_NQR_line_MHz": 21.3}, "Ho": {"Vzz_1e21_V_per_m2": null}, "O": {"Vzz_1e21_V_per_m2": 0.161, "asymmetry": 0.0, "isotope": "17O", "quadrupole_coupling_size_MHz": 0.1, "highest_NQR_line_MHz": 0.03}}}, "structure": {"cell": {"a": 3.456, "c": 19.498}, "sites": [["Rb", "3a", 0, 0, 0], ["Ho", "3b", 0, 0, 0.5], ["O", "6c", 0, 0, 0.225]], "relaxed_in": "r²SCAN", "starting_structure": "a measured one from the Crystallography Open Database"}, "ground_state": {"method": "r²SCAN", "program": "our DFT code", "energy_above_hull_meV_per_atom": 0, "magnetic_order_without_4f_moments": "none"}, "notes_on_the_results": {"notes": ["In 10²¹ V/m², Vzz comes out as +19.0 (asymmetry 0.00) at Ho. That isn't given as a value, since the 4f electrons are frozen as a round shell, which leaves out their own gradient."]}, "run_times": {"this_property": ["Our DFT code, r²SCAN single point with electric field gradients (4 atoms, 578 k-points): 4 s on 4 vCPUs (AMD EPYC)."]}}